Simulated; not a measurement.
{"material": "amorphous Sb₄₁Te₃₁Se₂₈", "family": "selector and phase-change alloys", "design": {"base": "Sb", "second": "Te", "second_percent": 31, "third": "Se", "third_percent": 28, "fourth": null, "fourth_percent": 0}, "nominal_atomic_percent": {"Sb": 41.0, "Se": 28.0, "Te": 31.0}, "method": "One cell of this glass, which learned potentials quenched from the melt and DFT then relaxed. One cell's values scatter about the glass's. The melts were cooled under a load, which was chosen to bring six trial glasses near their measured densities. So fast a quench leaves more disorder than a real glass has, and the composition may really crystallise or unmix. VASP then calculated the cells in r²SCAN+rVV10 at one k-point, without spin. A cell counts as relaxed if no force is over 0.15 eV/Å. A learned potential proposes how the ions follow a strain or a field, and directions in which it slides are pinned. That can leave one cell's modulus a fifth too high. The moduli are Voigt's averages, an upper bound. Neighbours are counted within 0.4 Å of the sum of their covalent radii but not across four-membered rings, and their means are over the atoms. The mean bond length averages each kind of bond's median. The formation energy is from the elements' crystals and molecules, whose runs had their own cutoff and k-meshes, with no correction. The electrons' responses are plain r²SCAN's. The spectrum is of independent electrons on a finer mesh, with the empty bands raised by HSE06's shift. Tauc's line is fitted where α is 100,000 to 400,000 per cm. The index is at 1550 nm, from that spectrum alone. The index leaves out the defects' absorption, below the Tauc gap or under 0.25 eV in r²SCAN. A nearly gapless cell's index can be a fifth from the others'.", "check_against_measurements": {"summary": "Against measurements on chalcogenide films and glasses, this method's mean error, and its root-mean-square error in a change, were: density 3% low and 4% (32 cases, and 1 with no value); Young's modulus 14% low and 20% (32 cases); index 7% high and 11% (18 cases); dielectric constant κ 4% high and 24% (8 cases, and 2 with no value); Tauc gap 22% low and 29% (27 cases). Over amorphous materials of all sorts, they were 1% high and 2% for 50 bond lengths, and 1% high and 13% for 53 coordination numbers. Between like materials the Tauc gap did no better than predicting no change. There were too few cases to judge dielectric constant κ. No formation energy or thermal conductivity was compared.", "properties": {"density": {"bar": "met", "least_change_taken_as_resolved": "10%"}, "Young's modulus": {"bar": "missed, with an error in a change of 20%, against a bar of 13% and 44% for predicting no change", "least_change_taken_as_resolved": "22%"}, "refractive index": {"bar": "missed, with an error in a change of 11%, against a bar of 3.5% and 22% for predicting no change", "least_change_taken_as_resolved": "13%"}, "mean bond length": {"bar": "missed, with an error in a change of 2.7% among films, against a bar of 2% and 22% for predicting no change", "least_change_taken_as_resolved": "4%"}, "mean coordination number": {"bar": "missed, with an error in a change of 13% (15% among films), against a bar of 10% and 69% for predicting no change", "least_change_taken_as_resolved": "17%"}}, "failed": {"Tauc gap, between like materials": "an error in a change of 29%, against a bar of 9% and 24% for predicting no change"}}, "atoms_in_the_cell": {"Sb": 40, "Se": 27, "Te": 30}, "density_g_per_cm3": 5.572, "youngs_modulus_gpa": 20.241, "mean_coordination": 2.557, "mean_bond_length_angstrom": 2.769, "formation_energy_ev_per_atom": -0.092, "bulk_modulus_gpa": 16.28, "shear_modulus_gpa": 7.828, "failures": [], "structure_from_the_learned_potential": {"cubic_cell_side_angstrom": 14.597, "positions_angstrom": {"Sb": [[9.705, 3.08, 4.429], [10.544, 5.225, 0.893], [10.007, 10.97, 4.017], [0.372, 3.887, 9.882], [1.06, 2.092, 6.306], [3.404, 8.998, 2.221], [7.611, 13.489, 6.582], [3.444, 1.464, 9.555], [11.582, 6.63, 4.63], [8.669, 1.01, 14.153], [5.391, 4.948, 9.364], [8.218, 7.356, 6.129], [5.494, 3.593, 13.192], [5.963, 14.323, 13.507], [3.827, 7.14, 5.768], [3.379, 4.901, 2.203], [8.841, 5.232, 10.94], [8.786, 12.1, 1.546], [3.047, 10.986, 12.983], [11.183, 0.8, 8.907], [7.216, 6.587, 3.57], [8.541, 9.124, 10.786], [13.717, 12.193, 0.692], [12.397, 14.327, 12.47], [13.261, 13.683, 4.647], [3.758, 11.503, 5.282], [2.379, 0.981, 13.99], [3.171, 6.843, 13.229], [14.321, 6.782, 1.309], [6.782, 0.934, 3.061], [1.487, 12.172, 8.734], [11.613, 3.546, 11.833], [0.241, 2.395, 0.852], [5.682, 11.86, 9.794], [3.291, 0.615, 3.392], [2.065, 8.056, 9.464], [10.422, 11.589, 8.155], [13.832, 9.8, 5.744], [12.119, 8.712, 13.092], [12.732, 7.261, 9.137]], "Se": [[2.032, 6.909, 3.421], [13.788, 11.956, 7.171], [9.478, 7.169, 9.287], [5.106, 5.166, 4.696], [9.88, 5.195, 6.176], [0.278, 7.448, 7.555], [6.532, 6.172, 11.593], [12.688, 13.541, 10.019], [8.123, 4.226, 2.753], [7.99, 3.516, 13.974], [4.407, 2.184, 0.64], [3.033, 10.397, 7.583], [0.138, 13.274, 13.08], [12.538, 9.004, 1.0], [10.645, 10.606, 10.563], [9.024, 13.919, 8.931], [1.868, 10.69, 3.693], [10.045, 1.565, 11.117], [0.846, 1.221, 8.777], [9.867, 7.721, 3.087], [12.598, 10.834, 3.573], [9.227, 0.841, 2.181], [6.064, 1.551, 11.612], [13.941, 2.392, 11.933], [1.509, 2.544, 3.191], [1.539, 4.832, 0.205], [5.378, 13.769, 7.995]], "Te": [[11.349, 2.652, 14.532], [2.335, 13.504, 1.358], [10.414, 13.614, 5.037], [5.486, 9.239, 4.408], [11.234, 11.898, 13.875], [1.305, 8.666, 14.467], [4.55, 8.991, 11.746], [12.299, 4.344, 2.942], [5.161, 6.69, 0.699], [7.774, 3.597, 8.868], [2.07, 5.035, 7.404], [12.778, 5.928, 13.645], [2.855, 3.479, 11.406], [6.604, 12.748, 3.608], [12.913, 1.687, 5.819], [4.16, 3.042, 7.227], [7.305, 1.862, 5.713], [4.912, 11.441, 0.676], [5.893, 7.375, 7.884], [7.841, 10.643, 7.514], [7.273, 9.871, 0.637], [12.965, 0.068, 1.901], [3.486, 13.131, 11.179], [0.432, 6.56, 11.269], [9.422, 7.882, 13.212], [12.298, 4.514, 8.6], [7.503, 12.57, 11.888], [11.397, 8.879, 6.899], [1.83, 13.984, 5.489], [0.564, 10.21, 10.558]]}}, "structure_relaxed_by_dft": {"cubic_cell_side_angstrom": 14.778, "positions_angstrom": {"Sb": [[9.943, 3.271, 4.768], [10.802, 5.31, 1.005], [10.06, 10.975, 4.184], [0.517, 4.037, 9.939], [1.175, 1.938, 6.415], [3.317, 8.897, 2.178], [7.839, 13.68, 6.856], [3.558, 1.443, 9.68], [12.324, 6.999, 4.33], [8.767, 0.926, 14.296], [5.344, 5.24, 9.454], [8.565, 7.372, 5.632], [5.585, 3.385, 13.373], [6.124, 14.301, 13.698], [3.949, 7.094, 5.815], [3.41, 4.896, 2.047], [8.801, 5.161, 11.061], [8.74, 12.13, 1.738], [2.989, 11.087, 13.159], [11.214, 1.095, 8.898], [7.071, 6.291, 3.437], [8.676, 9.036, 10.789], [13.634, 12.593, 0.408], [12.572, 0.124, 12.45], [13.48, 13.819, 4.592], [3.748, 11.394, 5.193], [2.385, 0.926, 14.155], [3.154, 6.988, 13.295], [13.599, 8.58, 2.164], [7.012, 0.915, 3.105], [1.631, 12.207, 8.745], [11.882, 4.013, 11.924], [0.423, 2.557, 0.889], [5.788, 12.037, 9.952], [3.356, 0.511, 3.346], [1.983, 8.179, 9.673], [10.703, 11.665, 8.479], [14.004, 9.802, 5.979], [12.171, 8.533, 13.301], [12.784, 7.394, 9.282]], "Se": [[2.018, 6.794, 3.312], [14.06, 11.994, 7.313], [9.572, 7.044, 9.331], [5.227, 5.037, 4.798], [9.788, 5.223, 6.438], [0.172, 7.637, 7.722], [6.547, 6.33, 11.618], [12.804, 14.087, 9.987], [8.356, 4.092, 2.88], [8.017, 3.44, 14.286], [4.564, 1.95, 0.584], [3.163, 10.401, 7.614], [0.096, 13.745, 13.137], [11.692, 9.728, 0.793], [10.864, 10.454, 10.811], [9.192, 14.198, 9.121], [1.787, 10.628, 3.687], [10.33, 1.996, 11.211], [0.968, 1.219, 8.924], [10.074, 7.779, 3.362], [12.671, 10.857, 3.676], [9.401, 0.73, 2.109], [6.202, 1.369, 11.8], [14.196, 2.853, 12.07], [1.635, 2.523, 3.211], [1.8, 4.703, 14.768], [5.586, 13.978, 8.174]], "Te": [[11.545, 2.857, 14.578], [2.294, 13.632, 1.334], [10.655, 13.56, 5.26], [5.503, 9.227, 4.439], [11.249, 12.654, 13.703], [1.403, 8.797, 14.606], [4.506, 9.152, 11.789], [12.455, 4.411, 3.141], [5.138, 6.783, 0.587], [7.507, 3.476, 9.175], [2.169, 4.933, 7.281], [13.302, 6.379, 0.036], [2.953, 3.501, 11.488], [6.723, 12.885, 3.639], [13.145, 1.536, 5.917], [4.202, 3.012, 7.277], [7.459, 1.711, 5.83], [4.914, 11.426, 0.674], [5.971, 7.511, 7.846], [8.094, 10.73, 7.943], [7.299, 9.895, 0.708], [13.115, 0.167, 1.958], [3.576, 13.294, 11.284], [0.394, 6.59, 11.456], [9.517, 7.648, 13.271], [12.494, 4.629, 8.693], [7.677, 12.605, 12.021], [11.473, 8.985, 7.069], [1.911, 14.031, 5.46], [0.59, 10.412, 10.721]]}}, "run_times": ["melt and quench on a learned NEP in LAMMPS, and an anneal on PET-MAD-S 1.6, 6 runs (97 to 103 atoms): 877 to 1,385 s each on 4 vCPUs (AMD EPYC).", "r²SCAN+rVV10 relaxation in VASP, 6 runs (97 to 103 atoms): 539 to 1,399 s each on 16 vCPUs (AMD EPYC, Intel Xeon).", "r²SCAN response to a field in VASP, with no result: 105 s on 16 vCPUs (AMD EPYC).", "r²SCAN+rVV10 elastic constants in VASP, 6 runs (97 to 103 atoms): 888 to 1,468 s each on 16 vCPUs (AMD EPYC, Intel Xeon).", "HSE06 levels in VASP, 4 runs (97 to 103 atoms): 158 to 330 s each on 16 vCPUs (AMD EPYC, Intel Xeon).", "r²SCAN optical spectrum in VASP, 4 runs (97 to 103 atoms): 359 to 871 s each on 16 vCPUs (AMD EPYC, Intel Xeon).", "r²SCAN response to a field in VASP, 3 runs (97 to 103 atoms): 1,513 to 6,926 s each on 16 vCPUs (AMD EPYC, Intel Xeon).", "r²SCAN+rVV10 force constants in VASP, 3 runs (97 to 103 atoms): 563 to 1,075 s each on 16 vCPUs (AMD EPYC, Intel Xeon)."]}